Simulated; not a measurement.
{"formula": "Sc4CoCu", "space_group": "P4/mmm", "property": "altermagnetism and spin splitting", "method": {"name": "r²SCAN", "program": "dft", "known_error": "Its classing of a given order agreed with a second analysis for all 137 antiferromagnets in our tests, so it is as sure as the calculated order and structure."}, "notes": ["The remaining notes are on the crystal's structure and ground state.", "r²SCAN puts the magnetic metals Cr, Fe and Co too low in energy beside many of their compounds, so one that has been made can seem unstable, most of all where that element is among its competing phases.", "r²SCAN can give a metal moments that are too large, or that the real one lacks, and can choose the wrong order."], "values": {"is_altermagnet": false, "largest_spin_moment_within_a_sphere_μB": 1.4}, "structure": {"cell": {"a": 3.196, "c": 11.497}, "sites": [["Sc", "2g", 0, 0, 0.36], ["Sc", "2h", 0.5, 0.5, 0.1316], ["Co", "1a", 0, 0, 0], ["Cu", "1d", 0.5, 0.5, 0.5]], "relaxed_in": "r²SCAN", "starting_structure": "a calculated one from the Alexandria database"}, "ground_state": {"method": "r²SCAN", "program": "dft", "energy_above_hull_meV_per_atom": 20, "magnetic_order": "antiferromagnetic"}, "notes_on_the_results": {"notes": ["In the calculated order, spins are parallel out to 10.11 Å, and opposed in all of the Co–Co pairs at 11.50 Å and in none at 11.52 Å. The real crystal's pattern can be another.", "It isn't an altermagnet, since a translation takes one spin's atoms to the other's, which makes the two spins' bands the same at every k-point. None of the orders that were searched is one."]}}